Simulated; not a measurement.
{"formula": "Sc3CuAg2", "space_group": "P4/mmm", "property": "plasma frequency and Fermi velocity", "method": {"name": "r²SCAN", "program": "The DFT code and BoltzTraP2 26.3.1", "known_error": "In our tests on 28 metals, its plasma frequencies missed the measured ones by 13% in the median and were mostly too high, most of all in the magnets Fe and FeSn, at 1.7 and 2.6 times the measured."}, "notes": ["BoltzTraP2 interpolated the bands from 424 irreducible k-points. The sums over the Fermi surface are at 300 K, without spin–orbit coupling. The plasma frequency is Drude's, unscreened. All electrons are taken to have one mean free path λ, which isn't calculated. Correlations that make electrons heavier are left out."], "structure": {"cell": {"a": 3.328, "c": 10.247}, "sites": [["Sc", "1a", 0, 0, 0], ["Sc", "2g", 0, 0, 0.3471], ["Cu", "1d", 0.5, 0.5, 0.5], ["Ag", "2h", 0.5, 0.5, 0.1729]], "relaxed_in": "r²SCAN", "starting_structure": "a calculated one from the Alexandria database"}, "values": {"plasma_frequency_eV": 4.89, "rms_fermi_velocity_1e5_m_per_s": 5.08, "resistivity_times_mean_free_path_1e-16_ohm_m2": 10.9, "lowest_plasma_frequency_eV": 4.83, "highest_plasma_frequency_eV": 4.92, "resistivity_times_mean_free_path_along_best_axis_1e-16_ohm_m2": 10.6, "resistivity_times_mean_free_path_along_worst_axis_1e-16_ohm_m2": 11.5}, "ground_state": {"method": "r²SCAN", "program": "dft", "energy_above_hull_meV_per_atom": 4, "magnetic_order": "none"}, "notes_on_the_results": {"notes": ["The plasma frequency is 4.92 eV in the ab plane and 4.83 along c, with a root mean square of 4.89. On their own k-mesh, these sums have 0.67 states per eV and atom at the Fermi level.", "The resistivity times λ is 10.6 × 10⁻¹⁶ Ω m² in the ab plane and 11.5 along c, with a harmonic mean of 10.9."]}, "run_times": {"this_property": ["r²SCAN single point with band energies, 2 runs (6 atoms, 392 k-points): 13 s (bands at 72 k-points) and 19 s (bands at 180 k-points) on 4 vCPUs (AMD EPYC).", "r²SCAN single point with band energies, 3 runs (6 atoms, 392 k-points): from 10 s to 10 s (both of those: bands at 320 k-points) on 16 vCPUs (AMD EPYC), summing to 30 s.", "BoltzTraP2, band interpolation and Boltzmann transport, 3 runs (6 atoms, 6 bands): from 10 s (72 irreducible k-points) to 16 s (424 irreducible k-points) on 4 vCPUs (AMD EPYC), summing to 37 s.", "Together these used 13 vCPU-minutes."]}}